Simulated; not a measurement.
{"material": "amorphous SiO₂/largely crystalline HfO₂ with an oxide layer of 75% Zr and 25% Sr", "family": "dipole layers between amorphous silica and largely crystalline hafnia", "design": {"dopant": "Sr", "codopant": "Zr", "share": 75}, "added_cations_1e14_per_cm2": {"Sr": 1.81, "Zr": 5.44}, "method": "Learned potentials made this structure. NEP89 quenched the two films, and PET-MAD relaxed them, and then, with every mass set to 25 u, melted the middle of the stack at 5000 K, held it at 3200 K for 4.5 ps, cooled it to 1400 K in 9 ps and then to 100 K, and relaxed it. r²SCAN at 500 eV (PAW, Γ point, dipole correction) then relaxed it for up to 12 steps, towards 0.12 eV/Å. Atoms tagged 0 stayed where the potentials put them, and those tagged 2 moved as one body. The undoped stacks' and crystalline oxides' values were calculated beforehand in the DFT code, with the same PAW files. A threshold shift is the vacuum step of a blank, which is the same stack with a layer of HfO₂, less this stack's.", "check_against_measurements": "This method missed its check: for six elements, differences between mean shifts were 0.32 V off, where 0.25 was allowed and predicting no change gives 0.44. That supports a large change's direction, and not its size. The other quantities are unchecked. Measured with Sr alone, in other stacks: the most negative of five caps of unknown dose (Kirsch et al., Applied Physics Letters, 2008), whose shifts were 0.25 to 0.6 V in size (Sivasubramani et al., VLSI Symposium 2007). No measured shift was compared for Zr.", "limits": "There is no silicon channel, gate metal or fixed charge, and the layer was put at the interface by hand. The potentials have no explicit long-range electrostatics. PET-MAD's energies favour large dipoles more than r²SCAN's do, so it probably exaggerates differences between layers. The slab's free faces can set its gap. The melt's height is fixed by an assumed volume for each oxide, which the added thickness mostly repeats.", "note": "This is one small glass. Its step scatters from glass to glass by 0.6 to 1.2 V, depending on the layer, so only the mean of many is a prediction. A state's shares are as the DFT code divides it among the atoms, and another division would give other shares.", "zero_of_the_shifts": "The blank only adds HfO₂ to HfO₂, which should shift nothing, yet its vacuum step lies 0.26 ± 0.05 V from that of the stack with no layer, for an unknown cause. So the zero of these shifts is unsure by about that much, and those from the blank were mostly more negative than the measured ones.", "threshold_shift_of_all_cells_V": {"mean": -0.429, "standard_error": 0.064, "cells": 127, "mean_from_the_stack_with_no_layer": -0.161}, "r2SCAN": {"vacuum_step_hafnia_less_silica_eV": -0.701, "slab_gap_eV": 4.254, "highest_filled_state_shares": {"O": 0.96, "Si": 0.0, "Hf": 0.04, "Zr": 0.0, "Sr": 0.0}, "lowest_empty_state_shares": {"O": 0.46, "Si": 0.01, "Hf": 0.14, "Zr": 0.36, "Sr": 0.03}, "threshold_shift_V": -0.297, "largest_force_left_eV_per_angstrom": 0.113, "dopants": {"Sr": {"effective_coordination_number": 5.58, "oxygen_bond_angstrom": 2.582, "share_of_its_oxygens_on_Si": 0.46, "share_of_its_oxygens_on_Hf": 0.38}, "Zr": {"effective_coordination_number": 5.32, "oxygen_bond_angstrom": 2.077, "share_of_its_oxygens_on_Si": 0.12, "share_of_its_oxygens_on_Hf": 0.76}}, "Si_O_Si_bridges": 46, "oxygens_on_one_Si": 4, "O_O_bonds": 0}, "structure_from_the_learned_potentials": {"cell_angstrom": [10.5, 10.5, 29.0], "elements": "O O Si Si Si Si O Si O O O Si O O O O O O O O Si Si Si Si O O O O O O O Si O O O O O O Si O Si O O O Si Si Si Si O O Si Si Si O O O Si O O O O O O Si Si Si O O O O O O Hf O O O Hf O Hf O O Hf Hf O Hf O O O O Hf O Hf Hf O O O O O O O O O O O O O O O O Hf O O Hf Hf O Hf O O O O Hf Hf Hf O Hf Hf Hf Hf O O O O O O Hf O O O O Hf Hf O O Hf O Zr Zr O Zr O Zr Zr O Sr O O O Zr O O O O Sr O O O", "tags": "0100001111100111010100100100001000100110110110111110111110110001001100001121112222212221222111221122212121111112122221121212122112112221121121211111111111111111111111", "positions_angstrom": [[1.488, 1.186, 6.846], [3.604, 1.51, 9.717], [5.208, 3.607, 6.19], [2.001, 6.512, 8.411], [0.108, 1.765, 7.541], [2.524, 10.424, 6.62], [0.343, 3.769, 10.916], [8.034, 1.142, 11.629], [3.412, 3.413, 11.554], [3.934, 0.792, 12.199], [6.902, 2.22, 12.013], [10.142, 4.735, 7.841], [2.964, 9.984, 8.139], [9.865, 9.514, 10.302], [4.813, 9.734, 10.165], [8.086, 10.416, 12.708], [0.076, 7.246, 5.047], [0.999, 4.91, 13.356], [6.92, 10.474, 6.059], [5.658, 9.362, 12.649], [5.449, 0.636, 6.393], [6.545, 5.991, 6.332], [4.25, 4.804, 11.438], [3.738, 6.014, 6.055], [5.057, 3.62, 7.807], [6.604, 3.794, 9.847], [7.717, 6.801, 5.576], [5.443, 2.107, 5.714], [2.614, 6.814, 5.223], [1.752, 9.341, 5.689], [2.311, 7.126, 9.877], [5.653, 4.68, 8.87], [9.348, 0.839, 7.032], [1.266, 7.563, 7.415], [7.495, 8.576, 10.886], [9.539, 5.99, 7.02], [3.376, 6.123, 7.64], [3.204, 8.791, 11.84], [9.58, 4.797, 10.806], [9.103, 8.836, 6.162], [4.442, 9.807, 11.736], [0.199, 1.779, 9.157], [10.342, 3.314, 7.06], [9.58, 1.646, 11.655], [6.862, 3.739, 11.444], [9.23, 7.217, 5.976], [3.17, 1.86, 11.228], [7.23, 9.014, 12.429], [4.519, 5.226, 9.892], [9.219, 4.734, 9.215], [0.28, 2.188, 10.709], [4.172, 0.146, 9.018], [2.636, 7.323, 11.444], [8.327, 4.298, 11.687], [9.934, 6.15, 11.61], [1.321, 7.469, 12.346], [0.334, 6.318, 12.984], [7.96, 9.428, 8.256], [1.586, 1.482, 11.39], [7.691, 0.567, 10.176], [6.523, 4.466, 5.764], [3.907, 4.44, 5.627], [3.986, 0.092, 5.873], [8.35, 9.574, 9.834], [1.427, 7.761, 5.798], [8.323, 10.082, 6.83], [5.669, 4.553, 12.184], [3.505, 6.095, 12.05], [5.176, 6.732, 5.865], [1.083, 5.178, 8.451], [6.45, 5.825, 7.983], [5.37, 0.556, 8.012], [7.661, 1.624, 19.831], [10.061, 4.702, 15.997], [7.501, 4.141, 22.131], [7.574, 5.597, 15.087], [7.548, 1.144, 16.536], [7.422, 5.395, 18.182], [7.502, 7.922, 23.51], [0.507, 6.675, 21.928], [4.002, 4.147, 22.14], [5.752, 5.257, 22.414], [4.0, 7.925, 23.516], [9.273, 5.627, 20.37], [5.752, 0.013, 22.422], [0.502, 4.146, 22.14], [9.251, 1.376, 23.903], [1.438, 2.848, 17.038], [2.251, 1.381, 23.91], [4.001, 2.677, 23.534], [5.752, 1.378, 23.9], [0.416, 6.851, 19.776], [7.55, 6.622, 19.796], [0.992, 1.91, 14.561], [2.252, 9.073, 23.947], [2.252, 3.825, 23.953], [3.985, 3.046, 18.274], [9.262, 0.023, 16.182], [9.248, 3.821, 23.952], [0.504, 9.4, 22.13], [3.994, 1.428, 21.947], [5.89, 7.941, 19.717], [2.25, 6.63, 23.893], [3.906, 0.378, 18.281], [7.5, 1.423, 21.945], [5.823, 2.716, 20.046], [3.429, 3.786, 14.893], [2.028, 2.768, 19.843], [9.33, 2.711, 19.572], [5.746, 4.125, 18.593], [9.036, 7.524, 16.508], [3.99, 6.676, 21.93], [9.117, 9.091, 17.786], [0.504, 7.923, 23.515], [5.754, 9.069, 23.942], [2.252, 0.019, 22.428], [7.502, 9.396, 22.124], [2.163, 8.004, 19.915], [7.051, 8.526, 17.285], [4.0, 9.4, 22.13], [2.23, 9.543, 18.475], [0.501, 2.676, 23.535], [3.98, 1.643, 19.838], [9.253, 6.626, 23.882], [0.341, 1.526, 19.913], [9.252, 5.257, 22.414], [2.251, 5.263, 22.419], [3.993, 6.951, 19.728], [9.086, 7.979, 19.482], [5.755, 3.823, 23.953], [5.702, 5.462, 20.234], [2.266, 0.226, 20.242], [5.75, 6.629, 23.881], [0.503, 1.428, 21.948], [7.502, 2.674, 23.531], [2.336, 5.475, 20.227], [9.235, 0.302, 20.427], [9.25, 9.066, 23.94], [0.634, 8.177, 17.819], [8.068, 4.29, 16.399], [9.253, 0.013, 22.423], [5.737, 4.186, 16.499], [7.5, 6.67, 21.926], [2.227, 4.249, 18.522], [0.631, 5.561, 18.275], [0.313, 6.572, 16.343], [7.148, 7.433, 15.443], [8.146, 2.61, 15.38], [4.242, 5.393, 15.934], [3.926, 8.363, 18.17], [0.612, 1.04, 16.323], [5.636, 9.566, 18.382], [0.357, 0.251, 18.328], [0.267, 9.804, 12.419], [7.671, 8.083, 13.627], [5.678, 0.208, 20.182], [10.432, 7.076, 14.339], [1.417, 3.844, 14.989], [2.163, 5.661, 16.08], [5.834, 0.298, 16.358], [2.081, 10.315, 16.403], [5.176, 6.994, 15.366], [3.918, 1.651, 16.107], [4.01, 5.55, 18.137], [7.711, 0.144, 18.393], [7.261, 2.668, 17.901]]}, "structure_after_r2SCAN": {"cell_angstrom": [10.5, 10.5, 29.0], "elements": "O O Si Si Si Si O Si O O O Si O O O O O O O O Si Si Si Si O O O O O O O Si O O O O O O Si O Si O O O Si Si Si Si O O Si Si Si O O O Si O O O O O O Si Si Si O O O O O O Hf O O O Hf O Hf O O Hf Hf O Hf O O O O Hf O Hf Hf O O O O O O O O O O O O O O O O Hf O O Hf Hf O Hf O O O O Hf Hf Hf O Hf Hf Hf Hf O O O O O O Hf O O O O Hf Hf O O Hf O Zr Zr O Zr O Zr Zr O Sr O O O Zr O O O O Sr O O O", "tags": "0100001111100111010100100100001000100110110110111110111110110001001100001121112222212221222111221122212121111112122221121212122112112221121121211111111111111111111111", "positions_angstrom": [[1.488, 1.186, 6.846], [3.601, 1.501, 9.715], [5.208, 3.607, 6.19], [2.001, 6.512, 8.411], [0.108, 1.765, 7.541], [2.524, 10.424, 6.62], [0.271, 3.666, 10.819], [7.975, 1.021, 11.672], [3.37, 3.384, 11.506], [3.858, 0.741, 12.195], [6.868, 2.141, 12.021], [10.142, 4.735, 7.841], [2.964, 9.984, 8.139], [9.804, 9.437, 10.339], [4.746, 9.695, 10.161], [8.012, 10.239, 12.703], [0.076, 7.246, 5.047], [0.78, 4.632, 13.254], [6.92, 10.474, 6.059], [5.574, 9.31, 12.625], [5.449, 0.636, 6.393], [6.545, 5.991, 6.332], [4.234, 4.755, 11.407], [3.738, 6.014, 6.055], [5.057, 3.62, 7.807], [6.581, 3.764, 9.846], [7.717, 6.801, 5.576], [5.443, 2.107, 5.714], [2.614, 6.814, 5.223], [1.752, 9.341, 5.689], [2.274, 7.096, 9.896], [5.653, 4.68, 8.87], [9.348, 0.839, 7.032], [1.266, 7.563, 7.415], [7.402, 8.476, 10.828], [9.539, 5.99, 7.02], [3.376, 6.123, 7.64], [3.107, 8.741, 11.845], [9.528, 4.708, 10.739], [9.103, 8.836, 6.162], [4.355, 9.754, 11.724], [0.163, 1.675, 9.143], [10.342, 3.314, 7.06], [9.519, 1.541, 11.647], [6.836, 3.657, 11.447], [9.23, 7.217, 5.976], [3.121, 1.828, 11.218], [7.125, 8.854, 12.386], [4.506, 5.215, 9.874], [9.161, 4.688, 9.156], [0.211, 2.081, 10.693], [4.172, 0.146, 9.018], [2.582, 7.248, 11.476], [8.307, 4.221, 11.669], [9.934, 6.078, 11.469], [1.3, 7.289, 12.431], [0.248, 6.107, 12.907], [7.96, 9.428, 8.256], [1.544, 1.439, 11.369], [7.618, 0.478, 10.211], [6.523, 4.466, 5.764], [3.907, 4.44, 5.627], [3.986, 0.092, 5.873], [8.302, 9.505, 9.847], [1.427, 7.761, 5.798], [8.323, 10.082, 6.83], [5.638, 4.482, 12.164], [3.494, 6.034, 12.041], [5.176, 6.732, 5.865], [1.083, 5.178, 8.451], [6.45, 5.825, 7.983], [5.37, 0.556, 8.012], [7.189, 0.943, 19.528], [9.591, 4.099, 15.642], [7.02, 3.429, 21.815], [7.123, 5.004, 14.735], [7.087, 0.501, 16.225], [6.951, 4.736, 17.853], [7.02, 7.21, 23.194], [0.025, 5.963, 21.613], [3.52, 3.435, 21.825], [5.27, 4.546, 22.099], [3.518, 7.213, 23.2], [8.782, 4.942, 20.058], [5.27, -0.699, 22.107], [0.02, 3.434, 21.825], [8.77, 0.664, 23.587], [0.938, 2.203, 16.697], [1.769, 0.669, 23.594], [3.52, 1.965, 23.218], [5.27, 0.666, 23.585], [-0.084, 6.178, 19.499], [7.068, 5.933, 19.489], [0.535, 1.247, 14.246], [1.77, 8.361, 23.631], [1.77, 3.113, 23.638], [3.518, 2.388, 17.944], [8.798, -0.628, 15.908], [8.766, 3.109, 23.636], [0.023, 8.688, 21.815], [3.512, 0.716, 21.632], [5.409, 7.258, 19.402], [1.768, 5.919, 23.578], [3.427, -0.285, 17.958], [7.018, 0.711, 21.629], [5.341, 2.024, 19.723], [2.941, 3.149, 14.596], [1.544, 2.084, 19.462], [8.847, 2.034, 19.301], [5.292, 3.445, 18.28], [8.56, 6.808, 16.277], [3.508, 5.964, 21.614], [8.633, 8.433, 17.51], [0.022, 7.211, 23.199], [5.272, 8.357, 23.626], [1.77, -0.693, 22.112], [7.02, 8.684, 21.808], [1.69, 7.316, 19.616], [6.589, 7.858, 17.005], [3.518, 8.688, 21.815], [1.761, 8.861, 18.188], [0.02, 1.964, 23.219], [3.488, 0.977, 19.515], [8.771, 5.914, 23.566], [-0.135, 0.855, 19.614], [8.77, 4.545, 22.098], [1.77, 4.551, 22.103], [3.528, 6.268, 19.431], [8.603, 7.303, 19.194], [5.273, 3.111, 23.637], [5.248, 4.766, 19.926], [1.79, -0.464, 19.933], [5.268, 5.917, 23.565], [0.022, 0.716, 21.632], [7.02, 1.962, 23.215], [1.886, 4.775, 19.905], [8.761, -0.398, 20.096], [8.769, 8.354, 23.624], [0.156, 7.525, 17.551], [7.587, 3.68, 16.05], [8.771, -0.699, 22.108], [5.288, 3.54, 16.165], [7.018, 5.958, 21.611], [1.764, 3.625, 18.177], [0.106, 4.884, 18.02], [-0.126, 5.945, 16.125], [6.706, 6.838, 15.154], [7.698, 1.978, 15.073], [3.795, 4.749, 15.65], [3.446, 7.691, 17.877], [0.13, 0.388, 16.048], [5.153, 8.895, 18.09], [-0.101, -0.408, 18.02], [0.243, 9.717, 12.478], [7.409, 7.766, 13.5], [5.186, -0.489, 19.87], [10.209, 6.787, 14.246], [0.939, 3.224, 14.727], [1.715, 4.875, 16.013], [5.386, -0.356, 16.032], [1.605, 9.67, 16.081], [4.728, 6.369, 15.098], [3.459, 0.976, 15.784], [3.603, 4.893, 17.84], [7.224, -0.514, 18.078], [6.806, 2.016, 17.59]]}, "run_times": ["melt and quench of 2 cells with the learned potential PET-MAD, 64 runs (166 atoms): 2,000 to 5,212 s each on 4 vCPUs (AMD EPYC, Intel Xeon).", "r²SCAN relaxation, 128 runs (166 atoms): 101 to 847 s each on 16 vCPUs (AMD EPYC, Intel Xeon).", "HSE06 single point, 4 runs (166 atoms): 490 to 643 s each on 16 vCPUs (AMD EPYC)."]}